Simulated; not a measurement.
{"formula": "NaLa2AlS5", "space_group": "Cmc2_1", "property": "relaxed structure and formation energy", "method": {"name": "r²SCAN", "program": "dft", "known_error": "On compounds other than oxides and halides in our tests, it missed measured formation enthalpies by 0.06 eV per atom and volumes by 1.6% on average. Its competing phases and elements may have used any of our builds. Put on one zero, their energies agreed within 0.13 meV per atom in nine of ten, but about one magnetic run in fifty ended in another state."}, "notes": ["The hull is built from a list of measured and predicted phases of these elements, in the same method. Most of those were relaxed by a learned potential and then loosely by DFT, which in a few left the potential's cell as it was.", "A label such as La1 counts that element's sites, in the structure's order.", "The formation energy is relative to bcc Na, double hcp La, fcc Al and orthorhombic S₈.", "Our list of phases has no other structure of this formula, so none was compared.", "The gap in r²SCAN is typically 20 to 30% too narrow, by our tests."], "values": {"formation_energy_eV_per_atom": -2.002, "energy_above_hull_meV_per_atom": 32, "cohesive_energy_eV_per_atom": 5.04, "band_gap_eV": 1.73, "gap_is_direct": false, "least_direct_gap_eV": 1.83, "density_g_per_cm3": 3.99, "volume_Å3_per_atom": 22.58, "magnetic_order": "none", "dimensions_of_bonding": 3, "is_polar": true, "nearest_neighbours_Å": {"Al–S": 2.24, "Na–S": 2.7, "La–S": 2.83}, "neighbours": {"Na": "6 S at 2.70 to 2.88 Å [NaS₆ octahedron, angles 82 to 96°]", "La1": "8 S at 2.92 to 3.20 Å", "La2": "8 S (7 at 2.83 to 3.28 and 1 at 3.80 Å) and 1 Na at 3.73 Å [1 more S at 3.95 Å]", "Al": "4 S (1 at 2.24, 1 at 2.26 and 2 at 2.31 Å) [AlS₄ tetrahedron, angles 95 to 118°]", "S1": "2 Al at 2.31 Å (118° apart), 1 Na at 2.88 Å and 2 La at 3.20 and 3.80 Å", "S2": "2 Na at 2.79 Å and 3 La (2 at 2.83 and 1 at 2.95 Å)", "S3": "1 Al at 2.26 Å, 2 Na at 2.83 Å and 3 La (2 at 3.01 and 1 at 3.28 Å)", "S4": "1 Na at 2.70 Å and 4 La (2 at 2.92 and 2 at 2.98 Å)", "S5": "1 Al at 2.24 Å and 4 La (2 at 3.03 and 2 at 3.13 Å)"}, "shortest_distances_of_other_pairs_Å": {"Na–Al": 3.37, "La–Al": 3.76, "Na–Na": 3.96, "La–La": 3.96, "Al–Al": 3.96}, "lowest_mixture_of_other_formulas": [{"formula": "NaLa5S8", "space_group": "I-4", "share_of_atoms": 0.458, "formation_energy_eV_per_atom": -2.414, "structure_is_by_analogy": true}, {"formula": "NaAlS2", "space_group": "I-42d", "share_of_atoms": 0.314, "formation_energy_eV_per_atom": -1.421, "structure_is_from": "OQMD"}, {"formula": "La9Al5S21", "space_group": "R3", "share_of_atoms": 0.229, "formation_energy_eV_per_atom": -2.112, "structure_is_from": "the Materials Project"}], "energy_above_that_mixture_meV_per_atom": 32}, "structure": {"cell": {"a": 3.963, "b": 17.159, "c": 11.957}, "sites": [["Na", "4a", 0, 0.1993, 0], ["La", "4a", 0, 0.1202, 0.3386], ["La", "4a", 0, 0.1369, 0.7009], ["Al", "4a", 0, 0.4468, 0.5896], ["S", "4a", 0, 0.0314, -0.0051], ["S", "4a", 0, 0.292, 0.3358], ["S", "4a", 0, 0.3262, 0.6649], ["S", "4a", 0, 0.3562, 0.0148], ["S", "4a", 0, 0.4915, 0.2548]], "relaxed_in": "r²SCAN", "before_relaxation": {"source": "a calculated one from the Alexandria database", "space_group": "Cmc2_1", "cell": {"a": 3.968, "b": 17.15, "c": 12.065}, "sites": [["Na", "4a", 0, 0.1951, 0], ["La", "4a", 0, 0.1212, 0.342], ["La", "4a", 0, 0.1366, 0.6988], ["Al", "4a", 0, 0.4504, 0.6], ["S", "4a", 0, 0.0241, 0.007], ["S", "4a", 0, 0.2924, 0.3338], ["S", "4a", 0, 0.3278, 0.669], ["S", "4a", 0, 0.3536, 0.0164], ["S", "4a", 0, 0.4894, 0.2653]]}}, "notes_on_the_results": {"notes": ["DFT reaches this structure both by itself and after a learned potential has taken the relaxation's first steps. No distortion of lower symmetry was looked for, except any that an order of spins or orbitals brings, so the crystal may be unstable against one.", "Through its 6 S, Na shares edges with 2 Na, 6 La and 2 Al, and corners with 6 La. Through its 8 S, La1 shares faces with 3 La, edges with 3 Na, 3 La and 2 Al, and corners with 3 Na, 4 La and 2 Al. Through its 8 S, La2 shares faces with 3 La, edges with 3 Na, 3 La and 2 Al, and corners with 3 Na, 4 La and 1 Al. Through its 4 S, Al shares edges with 2 Na and 4 La, and corners with 3 La and 2 Al (Al–S–Al 118°).", "No moments survive from a start with parallel spins.", "The band gap is indirect, from Γ to the zone-boundary point k = (0, 1, 0). The least direct gap lies at Γ. Here k is in the reciprocal axes of the conventional cell."]}, "run_times": {"relaxation_and_ground_state": ["The learned potential PET-MAD, first guess at the structure, which DFT may not use (18 atoms): 16 s on 4 vCPUs (AMD EPYC).", "r²SCAN single point, 3 runs (18 atoms): from 29 s (120 k-points) to 37 s (24 k-points, spin-polarised) on 4 vCPUs (Intel Xeon), summing to 1.7 min.", "r²SCAN relaxation, 2 runs (18 atoms): 29 s (20 k-points, 6 steps) and 42 s (24 k-points, 8 steps) on 4 vCPUs (Intel Xeon).", "r²SCAN single point with band energies (18 atoms, 24 k-points, bands at 48 k-points): 21 s on 16 vCPUs (Intel Xeon).", "r²SCAN single point with band energies (18 atoms, 24 k-points, bands at 8 k-points): 18 s on 4 vCPUs (Intel Xeon).", "Together these used 19 vCPU-minutes."]}}